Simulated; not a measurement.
{"formula": "BaCdGaF7", "space_group": "C2/c", "property": "spin–orbit splittings at the band edges", "method": {"name": "r²SCAN with spin–orbit coupling", "program": "dft", "known_error": "In our tests on 11 semiconductors with no atom heavier than tellurium, r²SCAN's split-off energies were typically 5% under the measured ones (in Carrier and Wei, arXiv:cond-mat/0403409), while its gaps are usually too narrow, and its spin splittings have had only one test against measurement (Sakano et al., arXiv:1205.3005)."}, "notes": ["The bands, and so the gap, were made self-consistent with spin–orbit coupling, with no atom moved.", "The crystal has an inversion, which with time reversal keeps every level twofold, so no band's spins are split.", "The remaining notes are on the crystal's structure and ground state.", "The gap of a halide in r²SCAN is typically 25 to 35% too narrow, by our tests."], "structure": {"cell": {"a": 13.893, "b": 5.349, "c": 14.967, "beta": 91.69}, "sites": [["Ba", "8f", 0.1915, 0.464, 0.1241], ["Cd", "4a", 0, 0, 0], ["Cd", "4e", 0, 0.955, 0.25], ["Ga", "8f", 0.1224, 0.4879, 0.875], ["F", "8f", 0.0043, 0.3845, 0.6526], ["F", "8f", 0.0611, 0.1058, 0.1287], ["F", "8f", 0.089, 0.342, 0.4802], ["F", "8f", 0.1223, 0.2332, 0.2995], ["F", "8f", 0.1364, 0.196, 0.9507], ["F", "8f", 0.1607, 0.2785, 0.7777], ["F", "8f", 0.248, 0.0503, 0.595]], "relaxed_in": "r²SCAN", "starting_structure": "a measured one from the Crystallography Open Database"}, "values": {"r²SCAN_gap_without_the_coupling_eV": 5.46, "r²SCAN_gap_with_the_coupling_eV": 5.45, "valence_top_at": "Γ", "conduction_bottom_at": "Γ", "valence_spin_splitting_meV": 0, "valence_spin_splitting_coefficient_α_eV_Å": 0, "conduction_spin_splitting_meV": 0, "conduction_spin_splitting_coefficient_α_eV_Å": 0}, "ground_state": {"method": "r²SCAN", "program": "dft", "energy_above_hull_meV_per_atom": 1, "magnetic_order": "none"}, "notes_on_the_results": {"notes": ["Without the coupling, neither edge is a threefold level that lies clear of the other bands, so no split-off energy is given."]}, "run_times": {"this_property": ["r²SCAN+SOC single point with band energies (40 atoms, 24 k-points, with a search for the band edges over many further k-points): 41 s on 16 vCPUs (AMD EPYC)."]}}